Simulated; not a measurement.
{"formula": "BaAgBiSe3", "space_group": "P2_1/m", "property": "electronic permittivity and Born charges", "method": {"name": "HSE06 perturbation theory, with the ions held, on the structure from r²SCAN+rVV10", "program": "dft", "known_error": "In our tests of HSE06 on 19 crystals without moments, the electronic permittivity was typically 2% from the measured one, and at worst 35% too low."}, "notes": ["The indices and the reflectance, at normal incidence, hold well below the gap and above the vibrations, and the polarisability is by Clausius and Mossotti's relation. A single permittivity is a mean over directions, and the single index and the reflectance follow from the mean electronic permittivity. The principal indices are listed lowest first, and the birefringence is their spread.", "Tensors have x along a and y in the plane of a and b, and a Born tensor is that of the atom at its site's listed position, with a row for each direction of the field. An element's sites are numbered in the structure's order.", "The structure's stability wasn't tested in HSE06.", "The values leave out spin–orbit coupling.", "The remaining notes are on the crystal's structure and ground state.", "r²SCAN+rVV10 puts Cu's and Ag's filled d levels too high, so such a compound's gap is typically 0.6 to 1.1 eV too narrow, and can close.", "With spin–orbit coupling a gap in r²SCAN+rVV10 is usually too narrow, so it needn't be nearer the real one than the gap without."], "caution": "Some of these results are doubtful; see the notes after them.", "structure": {"cell": {"a": 8.703, "b": 4.304, "c": 9.486, "beta": 105.05}, "sites": [["Ag", "2e", 0.0828, 0.25, 0.0867], ["Ba", "2e", 0.2004, 0.25, 0.7516], ["Bi", "2e", 0.6769, 0.25, 0.6541], ["Se", "2e", 0.1002, 0.25, 0.3778], ["Se", "2e", 0.5547, 0.25, 0.3395], ["Se", "2e", 0.7536, 0.25, 0.9782]], "relaxed_in": "r²SCAN+rVV10", "starting_structure": "a calculated one from the Alexandria database"}, "values": {"electronic_permittivity": 8.38, "refractive_index": 2.9, "principal_refractive_indices": [2.645, 2.934, 3.089], "birefringence": 0.444, "reflectance_below_the_gap": 0.237, "electronic_polarisability_Å3_per_formula_unit": 29.1, "electronic_permittivity_tensor": [[7.4, 0, 0.7], [0, 9.54, 0], [0.7, 0, 8.2]], "born_charges_e": [{"site": "Ag", "mean": 0.88, "tensor": [[0.78, 0, 0.23], [0, 1.07, 0], [0.44, 0, 0.78]]}, {"site": "Ba", "mean": 3.12, "tensor": [[3.3, 0, -0.65], [0, 2.77, 0], [-0.71, 0, 3.28]]}, {"site": "Bi", "mean": 5.04, "tensor": [[3.42, 0, 1.55], [0, 6.76, 0], [1.05, 0, 4.95]]}, {"site": "Se1", "mean": -3.14, "tensor": [[-2.99, 0, -0.34], [0, -4.23, 0], [-0.39, 0, -2.2]]}, {"site": "Se2", "mean": -3.18, "tensor": [[-2.88, 0, -0.37], [0, -3.99, 0], [-0.06, 0, -2.66]]}, {"site": "Se3", "mean": -2.72, "tensor": [[-1.64, 0, -0.43], [0, -2.39, 0], [-0.32, 0, -4.15]]}]}, "ground_state": {"method": "r²SCAN+rVV10", "program": "dft", "energy_above_hull_meV_per_atom": 8, "magnetic_order": "none"}, "notes_on_the_results": {"notes": ["Those differ slightly, which adds to the error of any difference between the runs, and can by itself fail a check.", "The field's k-mesh was a little too coarse. So HSE06's response is corrected by two thirds of the change that r²SCAN shows from that mesh to a converged one, since HSE06's electronic permittivity changed by about that share in our tests. Uncorrected, the mean electronic permittivity is 8.24.", "Where the gap without exact exchange is narrow or closed, as it is here, HSE06's electronic permittivity can be far off. In our test on PbS, as HSE06 relaxed it, it was 24% too low."]}, "run_times": {"this_property": ["HSE06 single point (12 atoms, 30 k-points): 18 s on 16 vCPUs (AMD EPYC).", "HSE06 DFPT permittivity and Born charges with their ground state (12 atoms, 30 k-points): 13 min on 32 vCPUs (Intel Xeon).", "r²SCAN DFPT permittivity and Born charges with their ground state (12 atoms, 30 k-points): 2.5 min on 16 vCPUs (Intel Xeon).", "r²SCAN DFPT permittivity and Born charges with their ground state (12 atoms, 72 k-points, further k-points of its own for the field's response): 78 s on 16 vCPUs (AMD EPYC).", "Together these used 8.2 vCPU-hours."]}}